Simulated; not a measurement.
{"formula": "Tl4CdI6", "space_group": "P4/mnc", "property": "relaxed structure and ground state", "method": {"name": "BLYP", "program": "dft", "in_general": "The crystal is relaxed with density functional theory in a plane-wave PAW code, using BLYP, a GGA functional, with spin. DFT starts from a learned potential's guess (PET-MAD or PET-OMat) where that lies near the starting structure, and from the starting structure too where the guess goes far. A few collinear magnetic orders are tried wherever a moment survives, and the relaxation keeps the starting symmetry unless such an order lowers it. All this is at 0 K, for perfectly ordered crystals, without zero-point energy, spin–orbit coupling, a Hubbard U or long-range dispersion forces.", "caveats": ["Spin–orbit coupling, which is left out, may narrow this gap. In our tests on 202 insulators with thallium, pooled over methods from PBE and r²SCAN to hybrids and G₀W₀, it took 0.15 eV off the gap in the median, and up to 1.0."]}, "structure": {"cell": {"a": 10.19, "c": 10.407}, "sites": [["Tl", "8g", 0.1895, 0.6895, 0.25], ["Cd", "2a", 0, 0, 0], ["I", "4e", 0, 0, 0.287], ["I", "8h", 0.1059, 0.2972, 0]], "relaxed_in": "BLYP", "starting_structure": "a measured one from the Crystallography Open Database", "before_relaxation": {"space_group": "P4/mnc", "cell": {"a": 9.229, "c": 9.605}, "sites": [["Tl", "8g", 0.1466, 0.6466, 0.25], ["Cd", "2a", 0, 0, 0], ["I", "4e", 0, 0, 0.289], ["I", "8h", 0.1411, 0.3157, 0]]}}, "values": {"volume_Å3_per_atom": 49.12, "density_g_per_cm3": 5.2, "formation_energy_eV_per_atom": -0.699, "band_gap_eV": 2.29, "least_direct_gap_eV": 2.29, "magnetic_order": "none"}, "measured": ["Measured at an unlisted temperature: a = 9.229 Å and c = 9.605 Å (Wang et al., Crystal Growth & Design, 2014; COD 4510234). The relaxed volume is 32.1% larger. In the measured cell, the relaxed fractional coordinates put the farthest atom 0.56 Å from its measured place. One Cd atom's 6 nearest I in the measured crystal lie at a mean of 3.05 Å, and in the relaxed one the same atoms lie at a mean of 3.14 Å. Either the calculation or the measurement may be at fault, since published coordinates are often much less sure than the cell."], "notes_on_the_results": {"notes": ["Relaxed Tl₄CdI₆: space group P4/mnc, 22 atoms in the primitive cell, 49.12 Å³ per atom, 5.20 g/cm³", "Neighbours: Tl has 6 I (2 at 3.51, 2 at 3.73 and 2 at 3.98 Å). Cd has 6 I (2 at 2.99 and 4 at 3.22 Å) [CdI₆ octahedron]. I1 has 1 Cd at 2.99 Å and 4 Tl at 3.73 Å. I2 has 1 Cd at 3.22 Å and 4 Tl (2 at 3.51 and 2 at 3.98 Å).", "DFT ends in this structure from a learned potential's guess, which lay near the starting structure.", "Formation energy: −0.699 eV per atom, from hcp Tl (space group P6_3/mmc), hcp Cd (space group P6_3/mmc) and solid I₂ (space group Cmce).", "Magnetism: no moments survive from a start with parallel spins.", "Band gap (BLYP): 2.29 eV, direct, at Γ. Spin–orbit coupling, which is left out, may narrow this gap. In our tests on 202 insulators with thallium, pooled over methods from PBE and r²SCAN to hybrids and G₀W₀, it took 0.15 eV off the gap in the median, and up to 1.0."]}, "run_times": {"this_calculation": ["BLYP single point (22 atoms, 3×3×3 k-mesh, spin-polarised): 48 s on 4 vCPUs (AMD EPYC).", "BLYP relaxation, 3 runs (22 atoms): from 12 s (36 k-points, 2 steps) to 23 s (3×3×3 k-mesh, 2 steps) on 16 vCPUs, summing to 56 s.", "BLYP single point with band energies, 2 runs (22 atoms, 3×3×3 k-mesh): 11 s (bands at 17 k-points) and 14 s (bands at 30 k-points) on 16 vCPUs (AMD EPYC).", "Together these used 25 vCPU-minutes."]}}